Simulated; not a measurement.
{"title": "PH₃(g) → PH₂* + H*, at two atoms of one trimer (bare As and bare As) on GaAs(111)B-2×2", "sort": "dissociative adsorption", "process": "epitaxy on GaAs from the vapour, or its doping, pretreatment or contamination", "equation": "PH₃(g) → PH₂* + H*", "surface": "GaAs(111)B-2×2: one As trimer and one rest atom in each 2×2 unit. It is clean. The site is two atoms of one trimer (As and As), which are bare. In the equation, * marks a group on the surface.", "molecules": ["phosphine"], "series": [{"series": "dissociative adsorption, as the face changes (reaction: PH₃(g) → PH₂* + H*; crystal: GaAs; cover of the other sites: none)", "what_changes": "the face", "here": "(111)B-2×2, at two atoms of one trimer (bare As and bare As)"}, {"series": "dissociative adsorption, as the reaction changes (crystal: GaAs; face: (111)B-2×2; cover of the other sites: none; at two atoms of one trimer (bare As and bare As))", "what_changes": "the reaction", "here": "PH₃(g) → PH₂* + H*"}, {"series": "dissociative adsorption, as the crystal changes (reaction: PH₃(g) → PH₂* + H*; face: (111)B-2×2; cover of the other sites: none; at two atoms of one trimer (bare As and bare As))", "what_changes": "the crystal", "here": "GaAs"}], "method": {"slab": "The slab has 6 atomic layers, and was built at the bulk's r²SCAN+rVV10 lattice constants. Its lowest two layers are held, as is the underside's ending of H on three dangling bonds in four and AsH₃ on the fourth. The top's reconstruction and cover were chosen, and weren't tested against others. For this record DFT relaxed all but the 45 held atoms of the slab's 102 (Ga₃₆As₄₈H₁₈), in a periodic cell of 13.83 by 13.83 Å at 60° (1.66 nm²) that is 30 Å high.", "dft": "Plane-wave PAW DFT in our DFT code, with a cutoff of 510 eV (around which the plane waves fade out), a 2×2 mesh of k-points shifted from Γ by 0.5 and 0.5 of a step, Gaussian smearing of 0.02 eV and a dipole correction. Each gas is one molecule in a box, at the same cutoff. Structures were converged on r²SCAN+rVV10's own forces, to 0.03 eV/Å unless a doubt says otherwise, by our optimiser, in which a learned potential only chooses the next point. Each energy is then a single point with a search for lower electronic states, magnetic ones included. The values in HSE06-D3(BJ), rev-vdW-DF2 and RPBE are such single points on r²SCAN+rVV10's structures, and not those methods' own minima or saddles. RPBE has no dispersion term, so can put a state that dispersion binds, as it does a large adsorbed molecule, far too high.", "search": "Paths were searched with the potential PET-MAD (PET-MAD-S 1.6, learned from r²SCAN without spin), with D3(BJ) added. From 2 choices of reacting atoms it relaxed 104 poses with the bonds half made, tried to climb from 12 of them to saddles, and drove the bonds from 10 other starts, and found 11 paths, repeats included. 3 of the lowest paths were then tried in DFT. The record gives one that runs downhill from the gas if there is one, and otherwise the lowest, preferring those without side reactions. Each saddle has a negative curvature in DFT, and was followed down on both sides. A lower path, or another reaction altogether, may exist. Any barrier between the gas and the path's start wasn't searched for in DFT.", "zero_point_terms": "They are harmonic, from the vibrations of 9 atoms at and around the reacting bonds, with all the others held. Each is for r²SCAN+rVV10's own states, and needn't suit a method whose value is between others.", "warnings": "The optimiser's points go through the program's interface for dynamics, which can warn of a trajectory's energy whenever the search jumps to an unrelated structure. A real change of electronic state at a given structure shows against its single point, and is then listed as a doubt."}, "known_errors": ["This sort of step missed our check against measurements. Against 3 measured activation energies of hydrides' and HCl's sticking on Si(001) and Ge(001), with zero-point terms added and the lowest of our mechanisms for each, r²SCAN+rVV10 was off by 0.33 eV on average (98% of their mean size), and too low in each. On the same structures the error was 0.26 eV (77%) in HSE06-D3(BJ), 0.21 eV (62%) in rev-vdW-DF2, 0.19 eV (57%) in RPBE. An apparent activation energy of sticking is only a rough measure of the saddle's energy from the gas.", "In 94 random steps of this kind, a second search with two to four times the tries found a path more than 0.1 eV lower, or one with no barrier, in 6, where barriers averaged 1.0 eV. Six slower ones hadn't ended, and neither search can find a mechanism that wasn't among its routes.", "On our structures, mostly of non-metals, VASP's single points repeated 133 of r²SCAN+rVV10's barriers to 0.008 eV on average (1% of their mean size), and 159 reaction energies to 0.012 eV (1%). A finer k-mesh moved such values by under 0.01 eV on average (under 1%), and by 0.17 eV at most.", "Energies are electronic ones, extrapolated to no smearing, with no zero-point, thermal or entropy terms and no spin–orbit coupling. They hold for this slab and coverage, and the slab's size wasn't varied for this case."], "reacting_bonds": {"site_and_mechanism": "PH₂ goes to a surface As atom and H to the other", "bonds_to_form": ["P103–As97", "H104–As98"], "bonds_to_break": ["P103–H104"], "bonds_free_to_break_or_stay": ["As97–As98"]}, "outcome": "One saddle was found on the path.", "values": [{"quantity": "barrier", "definition": "The energy of the saddle less that of the path's start.", "eV": {"r²SCAN+rVV10": 1.57, "HSE06-D3(BJ)": 1.62, "rev-vdW-DF2": 1.47, "RPBE": 1.59}, "agreement": "The slab's 3 methods with dispersion span 0.15 eV, or 10% of r²SCAN+rVV10's value.", "zero_point_term_to_add_eV": {"r²SCAN+rVV10": -0.02}}, {"quantity": "saddle's energy from the gas", "definition": "The energy of the saddle less that of the reactants apart. It's negative where the saddle lies below the gas's level.", "eV": {"r²SCAN+rVV10": 1.33, "HSE06-D3(BJ)": 1.23, "rev-vdW-DF2": 1.24, "RPBE": 1.78}, "agreement": "The slab's 3 methods with dispersion agree on the sign, and span 0.10 eV, or 8% of r²SCAN+rVV10's value. RPBE, without dispersion, has the same sign as r²SCAN+rVV10.", "zero_point_term_to_add_eV": {"r²SCAN+rVV10": 0.02}}, {"quantity": "reverse barrier", "definition": "The energy of the saddle less that of the path's end.", "eV": {"r²SCAN+rVV10": 1.35, "HSE06-D3(BJ)": 1.44, "rev-vdW-DF2": 1.22, "RPBE": 1.25}, "agreement": "The slab's 3 methods with dispersion span 0.22 eV, or 16% of r²SCAN+rVV10's value.", "zero_point_term_to_add_eV": {"r²SCAN+rVV10": -0.01}}, {"quantity": "largest rise", "definition": "Each method's own largest rise from one state to a later one, between the reactants and the products, among the states that it calculated. In r²SCAN+rVV10 it's from the path's start to the saddle.", "eV": {"r²SCAN+rVV10": 1.57, "HSE06-D3(BJ)": 1.62, "rev-vdW-DF2": 1.47, "RPBE": 1.78}, "agreement": "The slab's 3 methods with dispersion span 0.15 eV, or 10% of r²SCAN+rVV10's value.", "zero_point_term_to_add_eV": {"r²SCAN+rVV10": -0.02}}, {"quantity": "adsorption energy", "definition": "The energy of the path's start less that of the reactants apart. It's negative where the gas binds, before it reacts. Only places near the reacting sites were searched.", "eV": {"r²SCAN+rVV10": -0.24, "HSE06-D3(BJ)": -0.39, "rev-vdW-DF2": -0.23, "RPBE": 0.19}, "agreement": "The slab's 3 methods with dispersion agree on the sign, and span 0.16 eV, or 67% of r²SCAN+rVV10's value. RPBE, without dispersion, has the opposite sign to r²SCAN+rVV10.", "zero_point_term_to_add_eV": {"r²SCAN+rVV10": 0.04}}, {"quantity": "reaction energy", "definition": "The energy of the path's end less that of the reactants apart. It's negative where the step releases energy. The product is the minimum in which this path ends, and may not be the lowest.", "eV": {"r²SCAN+rVV10": -0.02, "HSE06-D3(BJ)": -0.21, "rev-vdW-DF2": 0.02, "RPBE": 0.53}, "agreement": "The slab's 3 methods with dispersion lie on both sides of zero, and span 0.23 eV.", "zero_point_term_to_add_eV": {"r²SCAN+rVV10": 0.03}}], "rate_constants": {"about": "log₁₀ of rates in s⁻¹ over one saddle at one site, by harmonic transition-state theory. Each takes its method's energies, and r²SCAN+rVV10's quantum vibrations of the atoms that the zero-point terms cover, with those under 50 cm⁻¹ raised to that. The spread is that of the methods with dispersion. It isn't the whole error, since tunnelling, other paths, anharmonic motion and the other atoms' entropy are left out. None is given where a barrier is too low for the theory, or from a molecule that the method binds by under 3kT. They haven't been checked against measurements, and aren't rates of growth or etching.", "tables": [{"of": "From the gas over the saddle. It's for a free site and an ideal gas at 1 Torr, and holds while adsorbed molecules mostly desorb again. None is given where they would mostly fill the site.", "rates": [{"celsius": 400, "log10_per_second": {"r²SCAN+rVV10": -7.3, "HSE06-D3(BJ)": -6.6, "rev-vdW-DF2": -6.6, "RPBE": -10.7}, "spread_in_decades": 0.7}, {"celsius": 550, "log10_per_second": {"r²SCAN+rVV10": -5.3, "HSE06-D3(BJ)": -4.8, "rev-vdW-DF2": -4.8, "RPBE": -8.1}, "spread_in_decades": 0.5}, {"celsius": 700, "log10_per_second": {"r²SCAN+rVV10": -4.0, "HSE06-D3(BJ)": -3.5, "rev-vdW-DF2": -3.5, "RPBE": -6.3}, "spread_in_decades": 0.5}]}, {"of": "From the path's start over the saddle. The molecule can desorb instead, so this doesn't rank gases by how readily they react.", "rates": [{"celsius": 400, "log10_per_second": {"r²SCAN+rVV10": 0.6, "HSE06-D3(BJ)": 0.3, "rev-vdW-DF2": 1.4, "RPBE": null}, "spread_in_decades": 1.1}, {"celsius": 550, "log10_per_second": {"r²SCAN+rVV10": null, "HSE06-D3(BJ)": 2.5, "rev-vdW-DF2": null, "RPBE": null}}, {"celsius": 700, "log10_per_second": {"r²SCAN+rVV10": null, "HSE06-D3(BJ)": 4.0, "rev-vdW-DF2": null, "RPBE": null}}]}, {"of": "Backwards from the path's end over the saddle.", "rates": [{"celsius": 400, "log10_per_second": {"r²SCAN+rVV10": 3.1, "HSE06-D3(BJ)": 2.4, "rev-vdW-DF2": 4.0, "RPBE": 3.8}, "spread_in_decades": 1.6}, {"celsius": 550, "log10_per_second": {"r²SCAN+rVV10": 4.9, "HSE06-D3(BJ)": 4.4, "rev-vdW-DF2": 5.7, "RPBE": 5.5}, "spread_in_decades": 1.3}, {"celsius": 700, "log10_per_second": {"r²SCAN+rVV10": 6.2, "HSE06-D3(BJ)": 5.7, "rev-vdW-DF2": 6.9, "RPBE": 6.7}, "spread_in_decades": 1.2}]}]}, "states": {"about": "All of these are r²SCAN+rVV10's, unless a key names another method. An atom's number is its place in the cell, and a bonded neighbour is any atom within about 1.3 times the sum of the covalent radii, which at a saddle can be a mere contact. Energies count from the surface before the step, with any arriving gas far away. An imaginary wavenumber is from DFT's curvature along a direction that the optimiser's model gave, so its size is a lower limit. Stiff vibrations are the harmonic ones above 1300 cm⁻¹, of the atoms around the reacting bonds alone. Bader's charges are left out where their basins were doubtful, and on a slab with covalent bonds between like atoms, where their signs can mislead. Löwdin's are on another scale, and are too positive by the electrons that their orbitals miss, as their mean shows. Atoms' moments are Hirshfeld's. A slab's gap and edges are those of the whole thin slab at its k-points, surface states and underside included, so they aren't the material's own. Those points omit Γ, so they can overstate even the slab's gap, and serve only to compare states. Where a molecule has no bound empty level, its LUMO is a state of its box. The dipole is the whole cell's, and is positive where its positive end is on top.", "in_order": [{"state": "the surface before the step", "is": "a minimum", "lengths_Å": {"As97–As98": 2.48}, "bonded_neighbours_Å": {"As97": "As4 2.45, As98 2.48, As99 2.49", "As98": "As6 2.45, As99 2.48, As97 2.48"}, "loewdin_charges_e": {"As97": 0.08, "As98": 0.08, "mean of all atoms": 0.03}, "gap_eV": {"r²SCAN+rVV10": 1.77, "HSE06-D3(BJ)": 2.16}, "band_edges_from_the_vacuum_eV": {"r²SCAN+rVV10": {"highest_filled": -5.3, "lowest_empty": -3.53}, "HSE06-D3(BJ)": {"highest_filled": -5.48, "lowest_empty": -3.32}}, "dipole_e_Å": -1.54}, {"state": "the arriving gas", "is": "a molecule of PH₃", "lengths_Å": {"P103–H104": 1.42}, "stiff_vibrations_per_cm": [2395, 2403, 2405], "bonded_neighbours_Å": {"P103": "H104 1.42, H105 1.42, H106 1.42", "H104": "P103 1.42"}, "loewdin_charges_e": {"P103": 0.06, "H104": 0.04, "mean of all atoms": 0.05}, "homo_lumo_gap_eV": {"r²SCAN+rVV10": 6.77, "HSE06-D3(BJ)": 6.92}}, {"state": "the path's start", "is": "a minimum", "energy_eV": -0.24, "lengths_Å": {"P103–As97": 3.48, "H104–As98": 3.42, "P103–H104": 1.42, "As97–As98": 2.48}, "stiff_vibrations_per_cm": [2371, 2389, 2397], "bonded_neighbours_Å": {"As97": "As4 2.45, As98 2.48, As99 2.48", "As98": "As6 2.45, As97 2.48, As99 2.48", "P103": "H104 1.42, H105 1.42, H106 1.42", "H104": "P103 1.42"}, "loewdin_charges_e": {"As97": 0.09, "As98": 0.07, "P103": 0.07, "H104": 0.04, "mean of all atoms": 0.03}, "gap_eV": {"r²SCAN+rVV10": 1.76, "HSE06-D3(BJ)": 2.15}, "dipole_e_Å": -1.48}, {"state": "the saddle", "is": "a saddle", "energy_eV": 1.33, "lengths_Å": {"P103–As97": 2.68, "H104–As98": 2.88, "P103–H104": 1.41, "As97–As98": 3.72}, "angles_deg": {"H104–P103–As97": 117, "As98–As97–P103": 66, "P103–H104–As98": 108, "As97–As98–H104": 64}, "imaginary_wavenumber_per_cm": 295, "stiff_vibrations_per_cm": [2282, 2416, 2442], "bonded_neighbours_Å": {"As97": "As4 2.42, As99 2.48, P103 2.68", "As98": "As6 2.43, As99 2.43", "P103": "H104 1.41, H106 1.41, H105 1.43, As97 2.68", "H104": "P103 1.41"}, "loewdin_charges_e": {"As97": 0.11, "As98": -0.15, "P103": 0.32, "H104": 0.07, "mean of all atoms": 0.03}, "moments_muB": {"cell": 0.0, "As98": -0.29, "As97": 0.14}, "gap_eV": {"r²SCAN+rVV10": 0.45, "HSE06-D3(BJ)": 0.75}, "dipole_e_Å": -1.31}, {"state": "the path's end", "is": "a minimum", "energy_eV": -0.02, "lengths_Å": {"P103–As97": 2.34, "H104–As98": 1.53, "P103–H104": 2.44, "As97–As98": 3.98}, "stiff_vibrations_per_cm": [2042, 2337, 2354], "bonded_neighbours_Å": {"As97": "P103 2.34, As4 2.46, As99 2.52", "As98": "H104 1.53, As6 2.45, As99 2.50", "P103": "H106 1.43, H105 1.43, As97 2.34", "H104": "As98 1.53"}, "loewdin_charges_e": {"As97": 0.11, "As98": 0.1, "P103": 0.07, "H104": 0.02, "mean of all atoms": 0.03}, "gap_eV": {"r²SCAN+rVV10": 1.76, "HSE06-D3(BJ)": 2.14}, "dipole_e_Å": -1.4}]}, "structures": {"about": "Positions in Å of the reacting groups and the atoms that hold them, with the vacuum along +z. The slab is periodic in its plane, so two bonded atoms may be printed a cell apart. The minima and saddles are r²SCAN+rVV10's.", "the path's start": "As4 8.11 2.07 16.20; As6 11.44 3.99 16.19; As97 8.48 2.80 18.51; As98 10.64 4.02 18.51; As99 8.51 5.29 18.48; P103 9.99 0.02 19.95; H104 10.93 1.05 20.18; H105 10.90 -1.02 20.25; H106 9.46 0.07 21.27", "the saddle": "As4 8.07 2.04 16.14; As6 11.48 4.03 16.29; As97 7.76 2.75 18.43; As98 10.95 4.68 18.57; As99 8.55 5.09 18.55; P103 9.83 1.41 19.50; H104 11.13 1.86 19.16; H105 10.03 0.06 19.93; H106 9.72 2.01 20.77", "the path's end": "As4 8.04 2.03 16.18; As6 11.51 4.04 16.19; As97 7.59 2.81 18.47; As98 11.08 4.73 18.50; As99 8.62 5.10 18.58; P103 9.27 1.58 19.55; H104 10.93 3.29 19.02; H105 8.42 0.43 19.59; H106 8.85 2.01 20.84"}, "run_times": ["relaxations with the learned potential PET-MAD and D3(BJ) (102 atoms): 36 s on 8 vCPUs (Intel Xeon).", "search for the step's paths with the learned potential PET-MAD and D3(BJ) (106 atoms): 2,540 s on 16 vCPUs (AMD EPYC).", "r²SCAN+rVV10 relaxation in our DFT code, with the learned potential PET-MAD choosing the steps, 4 runs (102 to 106 atoms): 98 to 2,081 s each on 16 vCPUs (AMD EPYC 9755, Intel Xeon, Intel Xeon 6975P-C).", "r²SCAN+rVV10 single point in our DFT code, with a search for lower electronic states, 7 runs (102 to 106 atoms): 235 to 955 s each on 16 vCPUs (AMD EPYC, Intel Xeon).", "r²SCAN+rVV10 relaxation of a molecule in our DFT code, with the learned potential PET-MAD choosing the steps, 2 runs (4 atoms): 12 to 22 s each on 8 vCPUs (AMD EPYC).", "r²SCAN+rVV10 single point of a molecule in our DFT code, with a search for lower electronic states (4 atoms): 16 s on 8 vCPUs (AMD EPYC).", "r²SCAN+rVV10 search for saddles and their ends in our DFT code, with the learned potential PET-MAD choosing the steps (106 atoms): 4,386 s on 16 vCPUs (AMD EPYC 9755).", "r²SCAN+rVV10 search for saddles and their ends in our DFT code, with the learned potential PET-MAD choosing the steps (106 atoms): 6,068 s on 32 vCPUs (Intel Xeon).", "r²SCAN+rVV10 single point in our DFT code, with a search for lower electronic states, 3 runs (106 atoms): 128 to 1,015 s each on 32 vCPUs (AMD EPYC, AMD EPYC 9755).", "rev-vdW-DF2 single point of a molecule in our DFT code, with a search for lower electronic states (4 atoms): 9 s on 8 vCPUs (AMD EPYC).", "RPBE single point of a molecule in our DFT code, with a search for lower electronic states (4 atoms): 6 s on 8 vCPUs (AMD EPYC).", "HSE06-D3(BJ) single point of a molecule in our DFT code, with a search for lower electronic states (4 atoms): 10 s on 8 vCPUs (AMD EPYC).", "rev-vdW-DF2 single point in our DFT code, with a search for lower electronic states (102 atoms): 288 s on 16 vCPUs (Intel Xeon).", "RPBE single point in our DFT code, with a search for lower electronic states (102 atoms): 148 s on 16 vCPUs (AMD EPYC).", "HSE06-D3(BJ) single point in our DFT code, with a search for lower electronic states (102 atoms): 1,326 s on 32 vCPUs (AMD EPYC).", "rev-vdW-DF2 single points on 3 structures in our DFT code, with a search for lower electronic states (106 atoms): 1,000 s on 32 vCPUs (AMD EPYC 9755).", "RPBE single points on 3 structures in our DFT code, with a search for lower electronic states (106 atoms): 1,048 s on 32 vCPUs (Intel Xeon).", "HSE06-D3(BJ) single points on 3 structures in our DFT code, with a search for lower electronic states (106 atoms): 3,123 s on 60 vCPUs (AMD EPYC).", "r²SCAN+rVV10 force constants by finite differences in our DFT code, 3 runs (102 to 106 atoms): 1,777 to 2,628 s each on 16 vCPUs (AMD EPYC, Intel Xeon).", "r²SCAN+rVV10 force constants by finite differences in our DFT code (4 atoms): 36 s on 8 vCPUs (AMD EPYC).", "r²SCAN+rVV10 force constants by finite differences in our DFT code (106 atoms): 6,523 s on 32 vCPUs (Intel Xeon)."]}